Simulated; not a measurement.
{"formula": "C17H14CuN5S", "space_group": "P-1", "property": "Bader charges", "method": {"name": "r²SCAN+rVV10, with Bader's analysis of the density", "program": "our DFT code", "known_error": "In our tests on over 100 crystals, our DFT code's and VASP's mean charges of an element differed by 0.01 e in the median, and by about 0.3 e at most, in perchlorates, where our DFT code's match a calculation with all the electrons."}, "notes": ["Sites are numbered by element in the order of the structure's list, and are given only where an element's atoms differ by 0.05 e or more.", "A Bader charge is not an oxidation state: in a salt it's usually smaller, and in an alloy it also counts how the atoms share the space.", "Our own script averages the atoms' charges, and gives any maximum of the density on a bond between two like atoms of a non-metal or metalloid to those atoms.", "The remaining notes are on the crystal's structure and ground state.", "r²SCAN+rVV10 puts Cu's and Ag's filled d levels too high, so such a compound's gap is typically 0.6 to 1.1 eV too narrow, and can close."], "values": {"mean_charges_e": {"Cu": 0.74, "C": 0.28, "N": -1.34, "H": 0.08, "S": 0.08}, "charges_of_unlike_sites_e": {"C1": -0.03, "C2": -0.01, "C3": 0.42, "C4": 0.36, "C5": -0.05, "C6": 0.42, "C7": -0.04, "C8": 1.09, "C9": 1.1, "C10": -0.04, "C11": 0.35, "C12": -0.02, "C13": -0.01, "C14": -0.04, "C15": 0.37, "C16": 0.53, "C17": 0.37, "N1": -1.29, "N2": -1.3, "N3": -1.34, "N4": -1.35, "N5": -1.41, "H1": 0.06, "H2": 0.06, "H3": 0.06, "H4": 0.16, "H5": 0.06, "H6": 0.06, "H7": 0.13, "H8": 0.06, "H9": 0.09, "H10": 0.09, "H11": 0.08, "H12": 0.04, "H13": 0.08, "H14": 0.05}, "mean_basin_volumes_Å3": {"Cu": 14.1, "C": 10.0, "N": 13.9, "H": 6.5, "S": 28.9}}, "structure": {"cell": {"a": 7.349, "b": 9.634, "c": 12.337, "alpha": 85.67, "beta": 73.87, "gamma": 69.6}, "sites": [["Cu", "2i", 0.1626, 0.0887, 0.1516], ["C", "2i", 0.0134, 0.5219, 0.7662], ["C", "2i", 0.0517, 0.2352, 0.484], ["C", "2i", 0.0775, 0.8926, 0.3495], ["C", "2i", 0.0783, 0.1163, 0.5563], ["C", "2i", 0.0797, 0.3699, 0.748], ["C", "2i", 0.0829, 0.5741, 0.843], ["C", "2i", 0.1369, 0.6542, 0.4907], ["C", "2i", 0.1415, 0.7042, 0.9546], ["C", "2i", 0.1815, 0.9152, 0.6522], ["C", "2i", 0.2097, 0.2713, 0.8057], ["C", "2i", 0.2158, 0.474, 0.8994], ["C", "2i", 0.2658, 0.782, 0.3256], ["C", "2i", 0.2801, 0.3214, 0.8832], ["C", "2i", 0.2933, 0.6627, 0.3971], ["C", "2i", 0.3927, 0.5126, 0.0372], ["C", "2i", 0.4024, 0.9285, 0.9266], ["C", "2i", 0.4434, 0.9543, 0.4845], ["N", "2i", 0.0078, 0.0199, 0.2914], ["N", "2i", 0.0392, 0.7172, 0.8798], ["N", "2i", 0.242, 0.9911, 0.5596], ["N", "2i", 0.25, 0.5614, 0.97], ["N", "2i", 0.2866, 0.9734, 0.0142], ["H", "2i", 0.0265, 0.3267, 0.6892], ["H", "2i", 0.0928, 0.4023, 0.2752], ["H", "2i", 0.1717, 0.2419, 0.4115], ["H", "2i", 0.1403, 0.7953, 1.0011], ["H", "2i", 0.1634, 0.5593, 0.5448], ["H", "2i", 0.2547, 0.153, 0.7911], ["H", "2i", 0.282, 0.8129, 0.6753], ["H", "2i", 0.3505, 0.5975, 0.1023], ["H", "2i", 0.3765, 0.2442, 0.9297], ["H", "2i", 0.3849, 0.7901, 0.2533], ["H", "2i", 0.3824, 0.4106, 0.0795], ["H", "2i", 0.4385, 0.5741, 0.38], ["H", "2i", 0.4335, 0.9749, 0.3976], ["H", "2i", 0.4774, 0.1639, 0.5094], ["S", "2i", 0.4302, 0.1345, 0.1939]], "relaxed_in": "r²SCAN+rVV10", "starting_structure": "a measured one from the Crystallography Open Database"}, "ground_state": {"method": "r²SCAN+rVV10", "program": "our DFT code", "energy_above_hull_meV_per_atom": 193, "magnetic_order": "none"}, "notes_on_the_results": {"notes": ["The basins leave out 5% of the cell, where the density is under 0.001 electrons per bohr³."]}, "run_times": {"this_property": ["Our DFT code, r²SCAN+rVV10 single point with Bader charges (76 atoms, 60 k-points): 62 s on 16 vCPUs (AMD EPYC)."]}}